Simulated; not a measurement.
{"formula": "FePt3", "space_group": "Pm-3m", "property": "a structure, formation energy and energy above competing phases from up to four learned potentials", "method": {"name": "a look by learned potentials, starting from the crystal as relaxed in r²SCAN", "program": "UPET 0.3.1; MACE 0.3.16; ASE 3.30", "run_in": "the learned potential PET-OMATPES", "as_run": ["Learned potentials relaxed the crystal again, with its symmetry kept, so the structure and all values here come from their relaxations and not from DFT's. They give no moments and no gap. This is PET-OMATPES's structure."], "in_general": "Up to four learned potentials, and not DFT, relax the crystal, its elements and its likeliest competing phases: PET-MAD 1.6 and PET-OMATPES, which learned r²SCAN, and PET-OMat and MACE-MPA-0, which learned PBE. The first that suits it gives the values. None has dispersion or tells magnetic orders apart. For nine in ten dense, nonmagnetic crystals, volume was within 1% of r²SCAN's, and energy above competing phases within 25 meV per atom. ASE relaxes each structure, and our own scripts compare their energies. A gas is taken as a solid, with a fixed correction to r²SCAN's gas in the potentials that learned that functional.", "caveats": ["In our tests against r²SCAN, PET-OMATPES's formation energies were typically 0.1 eV too high for each Fe (with a scatter of 0.15)."]}, "notes": ["potential | learned from | space group | volume (Å³ per atom) | formation energy (eV per atom) | height above the lowest mixture (meV per atom) | height above the formula's lowest other listed structure (meV per atom)", "In our tests against r²SCAN, PET-OMATPES's formation energies were typically 0.1 eV too high for each Fe (with a scatter of 0.15).", "Fixed settings of the potentials' relaxations of a crystal and its competing phases, unless a run says otherwise: BFGS moves the atoms and the cell together, in steps of up to 0.15 Å, until the forces are under 0.003 eV/Å or ten energies in a row lie within 0.04 meV per atom. It stops after 300 steps, or fewer in a cell of over 20 atoms, and has then settled only if its energy moved by under 2 meV per atom in the last fifth of those steps."], "structure": {"cell": {"a": 3.884}, "sites": [["Fe", "1a", 0, 0, 0], ["Pt", "3c", 0, 0.5, 0.5]], "relaxed_in": "r²SCAN", "starting_structure": "a measured one from the Crystallography Open Database"}, "values": {"volume_in_a_learned_potential_at_its_own_relaxed_structure_in_Å³_per_atom": 14.71, "formation_energy_in_a_learned_potential_at_its_own_relaxed_structures_in_eV_per_atom": -0.291, "energy_above_competing_phases_in_a_learned_potential_at_its_own_relaxed_structures_in_meV_per_atom": -23}, "notes_on_the_results": {"notes": ["Learned potentials relaxed the crystal again, with its symmetry kept, so the structure and all values here come from their relaxations and not from DFT's. They give no moments and no gap. This is PET-OMATPES's structure.", "Relaxed FePt₃: space group Pm-3m, 4 atoms in the primitive cell, 14.71 Å³ per atom, 18.09 g/cm³", "{\"group\": \"Pm-3m\", \"cell\": {\"a\": 3.889}, \"sites\": [[\"Fe\", \"1a\", 0, 0, 0], [\"Pt\", \"3c\", 0, 0.5, 0.5]]}", "Neighbours: Fe has 12 Pt at 2.75 Å [cuboctahedron]. Pt has 4 Fe at 2.75 Å and 8 Pt at 2.75 Å [cuboctahedron]. The shortest Fe–Fe distance is 3.89 Å.", "PET-OMATPES | r²SCAN | Pm-3m | 14.71 | −0.291 | −23 | −41", "PET-OMat | PBE | Pm-3m | 14.91 | −0.214 | −17 | −34", "MACE-MPA-0 | PBE | Pm-3m | 14.95 | −0.207 | −17 | −15", "Each potential's energies are on its own scale. It relaxed the elements too, and the listed phases that were likeliest to compete: 6 compounds of other formulas and one other structure of this formula. In PET-OMATPES the energy above these competing phases is −23 meV per atom, which is the height above the mixture.", "PET-MAD is left out, since it learned from calculations without spin. Given the above, the following numbers count as no result, and can be far off. PET-MAD gave a volume of 14.02 Å³ per atom, a formation energy of −0.037 eV per atom, a height of 55 meV per atom above the lowest mixture and a height of 3 meV per atom above the formula's lowest other listed structure.", "In PET-OMATPES, PET-OMat and MACE-MPA-0, the lowest mixture is 50% FePt₂ (from Alexandria, space group I4/mmm) and 50% FePt₅ (from OQMD, space group Cmmm), by atoms. In PET-MAD, it is 75% FePt₂ (from Alexandria, space group I4/mmm) and 25% elemental Pt (space group Fm-3m), by atoms. In each potential, the formula's lowest other listed structure is FePt₃ (structure by analogy, space group I4/mmm).", "Relaxing the crystal took 2 steps in PET-OMATPES (from PET-OMat's result), 3 steps in PET-OMat and 3 steps in MACE-MPA-0."]}, "run_times": {"this_calculation": ["The learned potentials MACE-MPA-0, PET-MAD, PET-OMat and PET-OMATPES, relaxation in each, 12 runs: from 20 s (4 atoms) to 39 s (20 atoms) on 4 vCPUs (AMD EPYC), summing to 5.4 min."]}}